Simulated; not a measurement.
{"series": "Zr adatoms on θ-TaN(0001), with different endings", "what_changes": "the surface's ending", "about": "These values are gathered from the members' own records, and the series may have further members that aren't given here. A pair of members is compared in the methods that have both. The methods disagree on it if two put it in opposite orders, each by more than any stated margin, and it's otherwise too close to tell if one is within that margin. Signs are counted likewise. A percentage is null where the mean size is within the margin. Agreement between methods doesn't show that they're right.", "quantities": [{"quantity": "barrier for hopping, in the easiest direction, in eV", "methods_and_checks": ["Plane-wave PAW in the DFT code. Sites and paths were searched on a learned potential that was corrected to each member's first method, and were converged in every semilocal one, while any hybrid's values are single points. A barrier for hopping is the highest saddle on the lowest route that was found from the adatom's lowest site to a copy of it, less that site's energy. On flat faces, mostly of metals, r²SCAN+rVV10's barriers have a median error of 26% against 87 measurements, which misses our mark of 20%. Only 9 of them weren't on metals."], "members": [{"member": "bare θ-TaN(0001), ending in Ta", "note": "Its own record lists a doubt.", "rev-vdW-DF2": 0.197, "r²SCAN+rVV10": 0.224, "RPBE": 0.203}, {"member": "θ-TaN(0001), with a full layer of NH in the places of the next N", "note": "Its own record lists a doubt. Its lowest site has opened a bond of the surface's caps.", "rev-vdW-DF2": 1.482, "r²SCAN+rVV10": 1.556, "RPBE": 1.448}], "agreement": {"margin": 0.02, "all methods": {"on_each_member's_sign": {"agree": 2, "disagree": 0}, "on_each_pair's_order": {"agree": 1, "disagree": 0}}, "r²SCAN+rVV10 against rev-vdW-DF2": {"on_each_member's_sign": {"agree": 2, "disagree": 0}, "on_each_pair's_order": {"agree": 1, "disagree": 0}, "mean_difference": 0.0505, "mean_absolute_difference_as_percent_of_the_mean_size": 6.0, "mean_absolute_difference_in_changes_between_members_as_percent_of_their_mean_size": 3.7}, "RPBE against rev-vdW-DF2": {"on_each_member's_sign": {"agree": 2, "disagree": 0}, "on_each_pair's_order": {"agree": 1, "disagree": 0}, "mean_difference": -0.014, "mean_absolute_difference_as_percent_of_the_mean_size": 2.4, "mean_absolute_difference_in_changes_between_members_as_percent_of_their_mean_size": 3.1}}}, {"quantity": "adsorption energy, in eV", "methods_and_checks": ["Plane-wave PAW in the DFT code. Sites and paths were searched on a learned potential that was corrected to each member's first method, and were converged in every semilocal one, while any hybrid's values are single points. An adsorption energy is from the clean slab and the free atom, and is negative where the atom binds. Against 26 measured adsorption energies of metal atoms, nearly all on metals, r²SCAN+rVV10's median error is 26% (0.53 eV; always guessing the measured median gives 15%), and it binds too strongly in 21. That misses our mark of 10%."], "members": [{"member": "bare θ-TaN(0001), ending in Ta", "note": "Its own record lists a doubt.", "rev-vdW-DF2": -6.253, "r²SCAN+rVV10": -6.283, "RPBE": -5.698}, {"member": "θ-TaN(0001), with a full layer of NH in the places of the next N", "note": "Its own record lists a doubt. Its lowest site has opened a bond of the surface's caps.", "rev-vdW-DF2": -7.615, "r²SCAN+rVV10": -7.434, "RPBE": -6.806}], "agreement": {"margin": 0.02, "all methods": {"on_each_member's_sign": {"agree": 2, "disagree": 0}, "on_each_pair's_order": {"agree": 1, "disagree": 0}}, "r²SCAN+rVV10 against rev-vdW-DF2": {"on_each_member's_sign": {"agree": 2, "disagree": 0}, "on_each_pair's_order": {"agree": 1, "disagree": 0}, "mean_difference": 0.0755, "mean_absolute_difference_as_percent_of_the_mean_size": 1.5, "mean_absolute_difference_in_changes_between_members_as_percent_of_their_mean_size": 15.5}, "RPBE against rev-vdW-DF2": {"on_each_member's_sign": {"agree": 2, "disagree": 0}, "on_each_pair's_order": {"agree": 1, "disagree": 0}, "mean_difference": 0.682, "mean_absolute_difference_as_percent_of_the_mean_size": 9.8, "mean_absolute_difference_in_changes_between_members_as_percent_of_their_mean_size": 18.6}}}]}